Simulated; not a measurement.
{"formula": "Ba2SiTe4", "space_group": "Pnma", "property": "relaxed structure and formation energy", "method": {"name": "r²SCAN+rVV10", "program": "dft"}, "notes": ["A learned potential took the relaxation's first steps, and DFT finished it. No distortion of lower symmetry was looked for, except any that an order of spins or orbitals brings, so the crystal may be unstable against one.", "The values with spin–orbit coupling rest on a further run, with no atom moved. All the others leave it out.", "The hull is built from a list of measured and predicted phases of these elements, in the same method. Most of those were relaxed by a learned potential and then loosely by DFT, which in a few left the potential's cell as it was.", "A label such as Ba1 counts that element's sites, in the structure's order.", "The formation energy is relative to bcc Ba, diamond Si and trigonal Te.", "Without spin–orbit coupling, a narrow gap in r²SCAN+rVV10 of a compound of Sb, Te, Hg or Tl can be too wide as well as too narrow.", "With spin–orbit coupling a gap in r²SCAN+rVV10 is usually too narrow, so it needn't be nearer the real one than the gap without."], "caution": "Some of these results are doubtful; see the notes after them.", "structure": {"cell": {"a": 9.889, "b": 7.616, "c": 13.791}, "sites": [["Ba", "4c", 0.0195, 0.25, 0.1585], ["Ba", "4c", 0.3864, 0.25, 0.9263], ["Si", "4c", 0.2734, 0.25, 0.5764], ["Te", "4c", 0.0236, 0.25, 0.9008], ["Te", "4c", 0.1855, 0.25, 0.4063], ["Te", "8d", 0.1726, 0.5178, 0.6488]], "relaxed_in": "r²SCAN+rVV10", "before_relaxation": {"source": "a calculated one from the Open Quantum Materials Database", "space_group": "Pnma", "cell": {"a": 9.998, "b": 7.658, "c": 14.259}, "sites": [["Ba", "4c", 0.0198, 0.25, 0.1533], ["Ba", "4c", 0.389, 0.25, 0.9338], ["Si", "4c", 0.2728, 0.25, 0.5771], ["Te", "4c", 0.023, 0.25, 0.9018], ["Te", "4c", 0.1865, 0.25, 0.4101], ["Te", "8d", 0.1709, 0.5191, 0.6483]]}}, "values": {"formation_energy_eV_per_atom": -1.232, "energy_above_hull_meV_per_atom": 52, "cohesive_energy_eV_per_atom": 3.99, "band_gap_eV": 1.12, "gap_is_direct": false, "least_direct_gap_eV": 1.17, "density_g_per_cm3": 5.2, "volume_Å3_per_atom": 37.1, "magnetic_order": "none", "formation_energy_with_spin_orbit_eV_per_atom": -1.225, "band_gap_with_spin_orbit_eV": 1.02, "least_direct_gap_with_spin_orbit_eV": 1.1, "dimensions_of_bonding": 3, "is_polar": false, "nearest_neighbours_Å": {"Si–Te": 2.48, "Ba–Te": 3.42}, "neighbours": {"Ba1": "9 Te at 3.42 to 3.92 Å", "Ba2": "8 Te at 3.59 to 3.88 Å and 1 Si at 3.83 Å", "Si": "4 Te (2 at 2.48, 1 at 2.49 and 1 at 2.50 Å) [SiTe₄ tetrahedron, angles 104 to 118°]", "Te1": "1 Si at 2.49 Å and 4 Ba (1 at 3.55, 1 at 3.60 and 2 at 3.92 Å)", "Te2": "1 Si at 2.50 Å and 5 Ba at 3.42 to 3.88 Å", "Te3": "1 Si at 2.48 Å and 4 Ba at 3.52 to 3.71 Å"}, "lowest_mixture_of_other_formulas": [{"formula": "Ba2Si2Te5", "space_group": "Pna2_1", "share_of_atoms": 0.429, "formation_energy_eV_per_atom": -1.046, "structure_is_by_analogy": true}, {"formula": "Ba2SiTe5", "space_group": "Pnma", "share_of_atoms": 0.381, "formation_energy_eV_per_atom": -1.136, "structure_is_by_analogy": true}, {"formula": "BaTe", "space_group": "Fm-3m", "share_of_atoms": 0.191, "formation_energy_eV_per_atom": -2.114, "structure_is_from": "the Materials Project"}], "energy_above_that_mixture_meV_per_atom": 52}, "measured": ["Measured on Ba2SiTe4 (monoclinic, P21/m): density 5.2 g/cm³ (calculated from lattice parameters, X-ray).", "Measured on Ba2SiTe4 (monoclinic, P21/m): density 5.22 g/cm³."], "notes_on_the_results": {"notes": ["Through its 9 Te, Ba1 shares faces with 4 Ba, edges with 6 Ba and 3 Si, and corners with 5 Ba and 3 Si. Through its 8 Te, Ba2 shares faces with 4 Ba and 1 Si, edges with 4 Ba and 2 Si, and corners with 5 Ba and 1 Si. Through its 4 Te, Si shares a face with 1 Ba, edges with 5 Ba, and corners with 4 Ba.", "Another structure of this formula, one from the Materials Project in space group P2_1/m, lies 48 meV per atom below the crystal. That structure has a formation energy of −1.280 eV per atom and 37.1 Å³ per atom, and is listed with 14 atoms in its primitive cell. On its own mesh of k-points, that structure's gap is 1.5 eV in r²SCAN+rVV10. The Materials Project or the COD lists a sample in that space group.", "No moments survive from a start with parallel spins.", "The band gap is indirect, from Γ to a point near k = (0.38, 0, 0). At their nearest, the two edges' k-points lie 0.24 Å⁻¹ apart. The least direct gap lies at a point near k = (0.33, 0, 0). Here k is in the reciprocal axes of the conventional cell.", "Its band edges weren't searched for again with spin–orbit coupling, so its gap with that may be too wide."], "on_the_method": {"known_error": "On compounds with a large volume per atom in our tests, it missed measured formation enthalpies by 0.06 eV per atom and volumes by 1.7% on average. Its competing phases and elements may have used any of our builds. Put on one zero, their energies agreed within 0.13 meV per atom in nine of ten, but about one magnetic run in fifty ended in another state."}}, "run_times": {"relaxation_and_ground_state": ["The learned potential PET-MAD, first guess at the structure, which DFT may not use (28 atoms): 14 s on 4 vCPUs (Intel Xeon).", "r²SCAN+rVV10 single point (28 atoms, 12 k-points, spin-polarised): 13 s on 16 vCPUs (Intel Xeon).", "r²SCAN+rVV10 single point (28 atoms, 8 k-points): 34 s on 4 vCPUs (Intel Xeon).", "r²SCAN+rVV10 relaxation, 2 runs (28 atoms): 30 s (12 k-points, 8 steps) and 42 s (54 k-points, 5 steps) on 16 vCPUs.", "r²SCAN+rVV10 single point with band energies, 2 runs (28 atoms, 12 k-points): 17 s (bands at 12 k-points) and 36 s (bands at 29 k-points) on 16 vCPUs (Intel Xeon).", "r²SCAN+rVV10+SOC single point with band energies (28 atoms, 8 k-points, bands at 13 k-points): 53 s on 16 vCPUs (Intel Xeon).", "Together these used 54 vCPU-minutes."]}}